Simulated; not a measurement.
{"formula": "AsP2O7", "space_group": "P1", "property": "second-order optical susceptibility", "method": {"name": "r²SCAN perturbation theory to third order, for the electrons at low frequency with the ions held", "program": "The DFT code, with our own scripts for the figures over directions", "known_error": "In our tests on 17 crystals with gaps over 1.5 eV in r²SCAN, a main entry was typically 15% from the one measured with infrared light and at worst 3 times it, in NaNO₂, and small entries were far rougher."}, "notes": ["The response has local fields but no excitons, and keeps r²SCAN's own gap, which is about 3.2 eV on its k-mesh, though a mesh can miss the band edges.", "d is half of χ⁽²⁾, in Voigt's notation with x along a and y in the plane of a and b. Symmetry, and Kleinman's at low frequency, gives the entries that aren't listed, and all change sign in the inverted crystal.", "A powder's d is Kurtz and Perry's root mean square over orientations, which ignores phase matching. The largest d is a size, without its sign.", "The remaining notes are on the crystal's structure and ground state.", "The gap in r²SCAN is typically 20 to 30% too narrow, by our tests."], "values": {"powder_d_pm_per_V": 3.59, "largest_d_with_pump_and_harmonic_polarised_alike_pm_per_V": 7.65, "light_polarised_for_that_d": "at θ = 44° from z and φ = −161° from x", "d_pm_per_V": {"d13": -4.19, "d11": -2.05, "d31": 1.6, "d12": -1.12, "d23": -1.07, "d16": -0.81, "d22": 0.75, "d14": 0.68, "d33": 0.55, "d32": -0.44}, "refractive_indices_for_light_polarised": {"at θ = 68° from z and φ = 106° from x": 1.687, "at θ = 41° from z and φ = −137° from x": 1.742, "at θ = 57° from z and φ = 1° from x": 1.76}, "miller_ratio_pm_per_V": 0.454}, "structure": {"cell": {"a": 4.667, "b": 6.899, "c": 8.145, "alpha": 88.26, "beta": 89.16, "gamma": 72.87}, "sites": [["As", "1a", 0, 0, 0], ["As", "1a", 0.4807, 0.5653, 0.5154], ["P", "1a", 0.0272, 0.3782, 0.7637], ["P", "1a", 0.4215, 0.1995, 0.1957], ["P", "1a", 0.6228, 0.7565, 0.8367], ["P", "1a", 0.8432, 0.8276, 0.3274], ["O", "1a", 0.07, 0.1634, 0.8404], ["O", "1a", 0.0776, 0.8184, 0.4505], ["O", "1a", 0.1449, 0.1231, 0.1585], ["O", "1a", 0.3116, 0.4317, 0.7615], ["O", "1a", 0.331, 0.4066, 0.2543], ["O", "1a", 0.3778, 0.8229, 0.9667], ["O", "1a", 0.5118, 0.7703, 0.6611], ["O", "1a", 0.6045, 0.0475, 0.3353], ["O", "1a", 0.6259, 0.1647, 0.039], ["O", "1a", 0.6716, 0.6709, 0.3477], ["O", "1a", 0.7931, 0.5304, 0.8862], ["O", "1a", 0.8488, 0.8806, 0.8382], ["O", "1a", 0.8751, 0.3953, 0.5975], ["O", "1a", 0.9499, 0.8081, 0.1441]], "relaxed_in": "r²SCAN", "starting_structure": "a guess, made by putting other elements into another crystal's structure, and relaxing or resizing it with learned potentials"}, "ground_state": {"method": "r²SCAN", "program": "dft", "energy_above_hull_meV_per_atom": 3, "magnetic_order": "none"}, "notes_on_the_results": {"notes": ["Miller's ratio is the powder's d over the cube of the mean linear susceptibility. The run bounds its own numerical error at 0.01 pm/V in an entry of d."]}, "run_times": {"this_property": ["r²SCAN DFPT Raman tensors and χ⁽²⁾ with their ground state (20 atoms, 24 k-points, 45-point k-mesh for the density and further k-points of its own for the field's response): 2.1 min on 16 vCPUs (AMD EPYC)."]}}